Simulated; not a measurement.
{"formula": "Tl3CaMn2Cl9", "space_group": "P-3m1", "property": "refractive index and optical absorption", "method": {"name": "r²SCAN+U+rVV10 by independent particles, moved to HSE06's gap, without excitons, local fields, phonons or spin–orbit coupling", "program": "dft", "known_error": "We have no test on magnets, and in our tests on 54 other crystals with direct gaps over 1.2 eV, it missed the refractive index measured below the gap by 3% on average."}, "notes": ["In a magnet one shift for all transitions is crude, and those within an ion's own shell, which colour many such crystals, are missing. If p, d or f levels of Tl form a band edge, spin–orbit coupling mixes them, which can brighten a weak or forbidden transition, though not one that parity forbids, and can shrink the spread between polarisations.", "Spin–orbit coupling, which is left out, narrows the band gap by an estimated 0.35 eV, and may move the onsets by as much.", "The onsets share the error of HSE06's gap. In our tests on 44 magnetic insulators of 3d metals, HSE06 missed the measured gap, mostly an edge of absorption, by 0.7 eV on average, and was usually too wide.", "The remaining notes are on the crystal's structure and ground state.", "In our tests on five chlorides and bromides, the gap in r²SCAN with a U was up to 1.5 eV too narrow.", "With spin–orbit coupling a gap in r²SCAN+U+rVV10 is usually too narrow, so it needn't be nearer the real one than the gap without.", "r²SCAN+U+rVV10 can choose the wrong magnetic order, or give one to a crystal that really has none."], "caution": "The crystal's structure or ground state is in some doubt; see the notes after the results.", "structure": {"cell": {"a": 7.179, "c": 8.884}, "sites": [["Tl", "1a", 0, 0, 0], ["Tl", "2d", "1/3", "2/3", 0.3125], ["Ca", "1b", 0, 0, 0.5], ["Mn", "2d", "1/3", "2/3", 0.8383], ["Cl", "3e", 0.5, 0, 0], ["Cl", "6i", 0.1705, 0.8295, 0.6781]], "relaxed_in": "r²SCAN+U+rVV10 (U = 1.7 eV on Mn)", "starting_structure": "a calculated one from the Alexandria database"}, "values": {"refractive_index_at_long_wavelengths": 1.9, "electronic_permittivity": 3.62, "refractive_index_at_589_nm": 1.95, "birefringence_at_long_wavelengths": 0.002, "birefringence_at_589_nm": 0.002, "abbe_number": 30, "onset_of_direct_absorption_at_1_per_μm_eV": 5.17, "onset_above_band_gap_eV": 0.4, "onset_of_direct_absorption_at_10_per_μm_eV": 5.85, "direct_absorption_at_589_nm_per_μm": 0, "efficiency_of_an_ideal_solar_cell_0.5_μm_thick_by_direct_absorption_percent": 0.0}, "ground_state": {"method": "r²SCAN+U+rVV10", "program": "dft", "energy_above_hull_meV_per_atom": 31, "magnetic_order": "antiferromagnetic"}, "notes_on_the_results": {"notes": ["Every transition is moved up by 0.76 eV, which makes the least direct gap 4.81 eV, as in HSE06. The band gap in HSE06 is 4.77 eV, and without phonons nothing is absorbed between the two.", "The transition across r²SCAN+U+rVV10's least direct gap, at L, is forbidden or nearly so: its Kane energy 2|p|²/m is under 0.01 eV. The first transition at that point whose mean Kane energy is 1 eV or more lies 0.72 eV higher.", "Direct absorption that is under 1 per μm, but can still matter in a thick piece, begins at the least direct gap of 4.81 eV.", "Some polarisation reaches 1 per μm at 5.16 eV, and at 5.30 eV all of them do, a spread of 0.13 eV. By axis, it is first reached at 5.16 eV across c and 5.30 eV along c.", "Up to 12 eV, the mean ε₂, smoothed by 0.1 eV, has peaks of 6.7 at 7.0 eV, 5.0 at 8.5 eV and 3.2 at 10.6 eV.", "The remaining notes are on the crystal's structure and ground state.", "In rougher runs, whose k-points may differ, another magnetic order lies only 0.3 meV per Mn above the one that is given, and has a gap in r²SCAN+U+rVV10 that is about 0.3 eV narrower."]}, "run_times": {"this_property": ["HSE06 single point with band energies (15 atoms, 18 k-points, bands at 3 k-points, spin-polarised): 86 s on 16 vCPUs (Intel Xeon).", "r²SCAN+U+rVV10 single point with independent-particle optics (15 atoms, 135 k-points, 158 bands, k·p interpolation between the k-points, spin-polarised): 35 s on 16 vCPUs (AMD EPYC).", "r²SCAN+U+rVV10 single point with independent-particle optics (15 atoms, 135 k-points, 1 k-point for the optics, 51 empty bands, spin-polarised): 25 s on 16 vCPUs (AMD EPYC).", "Together these used 39 vCPU-minutes."]}}